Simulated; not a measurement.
{"formula": "PdSc2NpO8", "space_group": "Cmmm", "property": "relaxed structure and formation energy", "method": {"name": "r²SCAN", "program": "dft", "known_error": "On compounds of Pa to Cm in our tests, with or without rVV10, it missed over 50 measured formation enthalpies by 0.07 to 0.08 eV per atom and 147 volumes by 2.2% on average."}, "notes": ["A learned potential took the relaxation's first steps, and DFT finished it. No distortion of lower symmetry was looked for, except any that an order of spins or orbitals brings, so the crystal may be unstable against one.", "The values with spin–orbit coupling rest on a further run, with no atom moved and the spins started along c. All the others leave it out. With Pa to Cm we haven't tested the coupling's effect on the formation energy against measurement, and it can differ much between functionals and between programs.", "The hull is built from a list of measured and predicted phases of these elements, in the same method. Most of those were relaxed by a learned potential and then loosely by DFT, which in a few left the potential's cell as it was.", "In our tests the cohesive energies of 22 transition metals missed by 0.4 eV per atom on average, and a compound carries its elements' errors in proportion.", "In our tests the cohesive energies of Th to Cm missed by up to 1 eV per atom.", "A label such as O1 counts that element's sites, in the structure's order.", "Our list of phases has no other structure of this formula, so none was compared.", "A partly filled 5f shell has several states in r²SCAN, and a calculation can end in one that is up to 0.1 eV per atom above the lowest, with another gap and another ranking of the magnetic orders.", "The moments on neptunium are the spins alone, without the orbital moment, which opposes the spin and is usually as large or larger. The real moments on neptunium, and their order, may be quite different, or they may vanish.", "Neptunium has no stable isotope, so this crystal is radioactive.", "Its gap is called direct or indirect in the zone of the magnetic cell, which is twice as large as the crystal's primitive cell and folds its bands. r²SCAN puts the filled 5f levels of neptunium too high and the empty ones too low, so the real gap may be much wider than r²SCAN's, as it was by 1.5 to 2 eV in our tests of three dioxides.", "r²SCAN can choose the wrong magnetic order, or give one to a crystal that really has none."], "structure": {"cell": {"a": 6.677, "b": 6.937, "c": 6.35}, "sites": [["Pd", "2a", 0, 0, 0], ["Sc", "4l", 0, 0.5, 0.2358], ["Np", "2d", 0, 0, 0.5], ["O", "4g", 0.2975, 0, 0], ["O", "4h", 0.3023, 0, 0.5], ["O", "8n", 0, 0.1892, 0.2438]], "relaxed_in": "r²SCAN", "before_relaxation": {"source": "a calculated one from the Alexandria database", "space_group": "Cmmm", "cell": {"a": 6.751, "b": 7.04, "c": 6.389}, "sites": [["Pd", "2a", 0, 0, 0], ["Sc", "4l", 0, 0.5, 0.2369], ["Np", "2d", 0, 0, 0.5], ["O", "4g", 0.2993, 0, 0], ["O", "4h", 0.3019, 0, 0.5], ["O", "8n", 0, 0.1898, 0.2472]]}}, "values": {"formation_energy_eV_per_atom": -2.689, "energy_above_hull_meV_per_atom": 62, "cohesive_energy_eV_per_atom": 5.96, "band_gap_eV": 0.96, "gap_is_direct": false, "least_direct_gap_eV": 1.13, "density_g_per_cm3": 6.34, "volume_Å3_per_atom": 12.26, "magnetic_order": "antiferromagnetic", "kind_of_order_is_decided_in_this_method": true, "net_moment_μB_per_formula_unit": 0.0, "formation_energy_with_spin_orbit_eV_per_atom": -2.717, "band_gap_with_spin_orbit_eV": 1.02, "dimensions_of_bonding": 3, "is_polar": false, "nearest_neighbours_Å": {"Pd–O": 1.99, "Np–O": 2.02, "Sc–O": 2.02}, "neighbours": {"Pd": "6 O (2 at 1.99 and 4 at 2.03 Å) [PdO₆ octahedron, angles 81 to 99°]", "Sc": "6 O (2 at 2.02, 2 at 2.13 and 2 at 2.16 Å) [ScO₆ octahedron, angles 76 to 100°]", "Np": "6 O (2 at 2.02 and 4 at 2.09 Å) [NpO₆ octahedron, angles 78 to 102°]", "O1": "1 Pd at 1.99 Å and 2 Sc at 2.02 Å", "O2": "1 Np at 2.02 Å and 2 Sc at 2.13 Å", "O3": "1 Pd at 2.03 Å, 1 Np at 2.09 Å and 1 Sc at 2.16 Å"}, "shortest_distances_of_other_pairs_Å": {"Sc–Sc": 2.99, "Pd–Np": 3.18, "Pd–Sc": 3.66, "Sc–Np": 3.74}, "lowest_mixture_of_other_formulas": [{"formula": "Pd2Sc2O7", "space_group": "Fd-3m", "share_of_atoms": 0.458, "formation_energy_eV_per_atom": -2.055, "structure_is_from": "Alexandria"}, {"formula": "Sc2NpO6", "space_group": "P4_2/mnm", "share_of_atoms": 0.375, "formation_energy_eV_per_atom": -3.502, "structure_is_from": "Alexandria"}, {"formula": "NpO3", "space_group": "I4/mcm", "share_of_atoms": 0.167, "formation_energy_eV_per_atom": -2.971, "structure_is_by_analogy": true}], "energy_above_that_mixture_meV_per_atom": 62}, "notes_on_the_results": {"notes": ["Through its 6 O, Pd shares edges with 2 Np, and corners with 8 Sc. Through its 6 O, Sc shares edges with 2 Sc, and corners with 4 Pd and 4 Np. Through its 6 O, Np shares edges with 2 Pd, and corners with 8 Sc.", "The formation energy is relative to fcc Pd (ferromagnetic in r²SCAN, unlike the real metal; the moments lower that metal by about 10 meV per Pd atom), hcp Sc (ferromagnetic in r²SCAN, unlike the real metal; the moments lower that metal by about 40 meV per Sc atom), α-Np and O₂ molecules."]}, "run_times": {"relaxation_and_ground_state": ["The learned potential PET-OMat, first guess at the structure, which DFT may not use (12 atoms): 13 s on 4 vCPUs (AMD EPYC).", "r²SCAN single point, 12 runs: from 10 s (12 atoms, 36 k-points, light settings) to 2.2 min (12 atoms, 256 k-points, spin-polarised) on 4 vCPUs (Intel Xeon), summing to 7.6 min.", "r²SCAN single point, 7 runs (spin-polarised): from 21 s (24 atoms, 18 k-points, light settings) to 37 s (24 atoms, 32 k-points, light settings) on 16 vCPUs (Intel Xeon), summing to 3.4 min.", "r²SCAN relaxation (12 atoms, 72 k-points, spin-polarised, 6 steps): 22 s on 16 vCPUs (Intel Xeon).", "r²SCAN single point with band energies, 3 runs (24 atoms, spin-polarised): from 24 s (40 k-points, bands at 14 k-points) to 1.8 min (128 k-points, bands at 120 k-points) on 16 vCPUs (Intel Xeon), summing to 3.5 min.", "r²SCAN+SOC single point with band energies (24 atoms, 40 k-points, bands at 14 k-points): 5.8 min on 16 vCPUs (Intel Xeon).", "Together these used 4.0 vCPU-hours."]}}